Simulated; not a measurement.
{"material": "amorphous SiO₂/largely crystalline HfO₂ with an oxide layer of 50% Ba and 50% P", "family": "dipole layers between amorphous silica and largely crystalline hafnia", "design": {"dopant": "P", "codopant": "Ba", "share": 50}, "added_cations_1e14_per_cm2": {"Ba": 3.63, "P": 3.63}, "method": "Learned potentials made this structure. NEP89 quenched the two films, and PET-MAD relaxed them, and then, with every mass set to 25 u, melted the middle of the stack at 5000 K, held it at 3200 K for 4.5 ps, cooled it to 1400 K in 9 ps and then to 100 K, and relaxed it. r²SCAN at 500 eV (PAW, Γ point, dipole correction) then relaxed it for up to 12 steps, towards 0.12 eV/Å. Atoms tagged 0 stayed where the potentials put them, and those tagged 2 moved as one body. The undoped stacks' and crystalline oxides' values were calculated beforehand in the DFT code, with the same PAW files. A threshold shift is the vacuum step of a blank, which is the same stack with a layer of HfO₂, less this stack's. In trials with P alone, no chain of bonds joined the silica to the hafnia in 3 of 16 cells. The shift of such a cell is that of two separate faces with the oxide between them, and not of a bonded gate stack.", "check_against_measurements": "This method missed its check: for six elements, differences between mean shifts were 0.32 V off, where 0.25 was allowed and predicting no change gives 0.44. That supports a large change's direction, and not its size. The other quantities are unchecked. No measured shift was compared for Ba. No measured shift was compared for P.", "limits": "There is no silicon channel, gate metal or fixed charge, and the layer was put at the interface by hand. The potentials have no explicit long-range electrostatics. PET-MAD's energies favour large dipoles more than r²SCAN's do, so it probably exaggerates differences between layers. The slab's free faces can set its gap. The melt's height is fixed by an assumed volume for each oxide, which the added thickness mostly repeats.", "note": "This is one small glass. Its step scatters from glass to glass by 0.6 to 1.2 V, depending on the layer, so only the mean of many is a prediction. A state's shares are as the DFT code divides it among the atoms, and another division would give other shares.", "zero_of_the_shifts": "The blank only adds HfO₂ to HfO₂, which should shift nothing, yet its vacuum step lies 0.26 ± 0.05 V from that of the stack with no layer, for an unknown cause. So the zero of these shifts is unsure by about that much, and those from the blank were mostly more negative than the measured ones.", "threshold_shift_of_all_cells_V": {"mean": -0.84, "standard_error": 0.082, "cells": 128, "mean_from_the_stack_with_no_layer": -0.575}, "r2SCAN": {"vacuum_step_hafnia_less_silica_eV": 0.039, "slab_gap_eV": 3.981, "highest_filled_state_shares": {"O": 0.93, "Si": 0.0, "Hf": 0.04, "Ba": 0.02, "P": 0.0}, "lowest_empty_state_shares": {"O": 0.74, "Si": 0.24, "Hf": 0.0, "Ba": 0.02, "P": 0.0}, "threshold_shift_V": -1.734, "largest_force_left_eV_per_angstrom": 0.119, "dopants": {"Ba": {"effective_coordination_number": 5.72, "oxygen_bond_angstrom": 2.759, "share_of_its_oxygens_on_Si": 0.11, "share_of_its_oxygens_on_Hf": 0.56}, "P": {"effective_coordination_number": 3.9, "oxygen_bond_angstrom": 1.539, "share_of_its_oxygens_on_Si": 0.07, "share_of_its_oxygens_on_Hf": 0.47}}, "Si_O_Si_bridges": 47, "oxygens_on_one_Si": 2, "O_O_bonds": 0}, "structure_from_the_learned_potentials": {"cell_angstrom": [10.5, 10.5, 30.0], "elements": "O O O O O Si Si O O O O O O O Si O O Si O O O Si Si Si Si O O Si O O O Si O Si O O O O O O O Si O O O Si O Si O O Si Si O O Si O Si O O Si Si O O O Si O Si O O Si O Si O O O O Hf Hf O Hf Hf O O O O O O O O Hf O O Hf Hf O Hf O Hf Hf O O O Hf O Hf Hf O Hf O Hf O O O O Hf O Hf Hf O Hf O Hf O Hf O O O O O O O O O O O O O O O Hf Hf Hf O O Ba O O O O O O O P P O O Ba O O O O O P P Ba Ba", "tags": "0001000011000001111000010111010011111001001001101011111011010011100111102112122122111112222121222111112112221121221212221112111222121122212121121111111111111111111111", "positions_angstrom": [[8.595, 2.858, 5.187], [7.49, 2.323, 7.497], [4.572, 2.184, 7.782], [4.263, 6.174, 11.985], [8.938, 7.068, 8.438], [7.246, 3.088, 6.088], [4.482, 1.883, 6.192], [7.182, 4.684, 6.371], [7.892, 2.979, 11.683], [4.983, 10.458, 9.237], [0.291, 10.341, 7.852], [3.583, 8.041, 5.735], [9.866, 8.601, 6.145], [5.073, 6.066, 6.299], [10.054, 2.414, 5.789], [9.94, 4.684, 11.558], [1.898, 5.058, 12.05], [4.988, 1.573, 9.208], [3.886, 2.053, 10.301], [5.875, 2.416, 5.508], [7.478, 7.368, 6.337], [3.532, 6.531, 6.339], [8.811, 2.454, 8.419], [4.428, 7.78, 11.816], [6.568, 6.095, 6.874], [8.839, 3.755, 9.337], [2.552, 9.988, 10.372], [4.114, 2.014, 11.901], [2.935, 6.519, 7.86], [3.425, 4.807, 9.898], [10.207, 0.818, 5.451], [3.209, 9.513, 6.323], [3.964, 3.589, 12.357], [0.083, 8.364, 12.946], [0.956, 9.732, 12.554], [3.068, 0.93, 12.522], [9.046, 1.167, 9.336], [2.65, 5.409, 5.525], [6.499, 6.269, 8.495], [6.425, 1.992, 9.833], [4.184, 0.282, 5.947], [2.167, 3.931, 6.066], [1.041, 5.756, 9.658], [8.343, 9.506, 7.964], [10.048, 2.59, 7.399], [7.684, 6.783, 9.514], [5.649, 1.636, 12.297], [9.527, 10.202, 8.861], [7.749, 5.612, 10.649], [0.786, 3.398, 5.363], [3.4, 4.889, 11.519], [2.432, 9.998, 11.996], [9.697, 9.427, 10.25], [4.384, 8.146, 10.223], [0.65, 5.719, 11.259], [2.064, 4.099, 7.701], [3.745, 9.431, 9.413], [3.31, 8.721, 12.528], [1.741, 9.798, 5.727], [8.571, 4.224, 10.847], [8.673, 8.107, 7.169], [3.147, 9.31, 7.925], [0.419, 7.202, 11.818], [5.789, 8.087, 12.68], [8.387, 9.234, 11.226], [3.262, 2.797, 5.662], [2.335, 5.307, 8.772], [7.468, 8.137, 10.415], [7.625, 0.168, 11.456], [6.978, 1.649, 11.333], [9.004, 8.739, 12.633], [0.245, 10.005, 6.261], [3.901, 2.731, 24.746], [2.494, 2.811, 20.87], [5.251, 4.452, 19.318], [1.459, 2.73, 24.807], [8.816, 0.957, 20.642], [2.608, 4.48, 24.381], [9.108, 7.979, 22.792], [0.973, 9.746, 19.207], [0.02, 6.229, 23.282], [9.149, 9.735, 24.743], [4.998, 6.24, 21.142], [2.156, 0.98, 19.137], [0.675, 9.72, 17.273], [4.984, 9.705, 21.076], [4.919, 0.978, 19.199], [9.148, 2.734, 24.745], [6.707, 2.732, 24.8], [2.607, 0.979, 24.38], [6.388, 0.982, 22.982], [10.471, 4.5, 19.387], [7.854, 4.481, 24.374], [3.753, 4.469, 20.683], [1.459, 9.728, 24.805], [0.022, 2.731, 23.276], [9.111, 0.988, 22.789], [1.02, 2.677, 19.481], [3.538, 0.931, 20.68], [7.466, 7.996, 19.047], [2.208, 8.001, 18.998], [10.135, 1.143, 19.112], [2.608, 7.978, 24.382], [10.158, 7.846, 19.129], [0.986, 6.324, 19.459], [5.27, 6.232, 23.272], [6.384, 4.482, 22.983], [7.855, 7.981, 24.374], [6.601, 1.089, 15.671], [6.177, 2.542, 19.387], [3.86, 0.982, 22.795], [10.198, 9.754, 21.0], [6.708, 6.232, 24.798], [3.901, 9.734, 24.752], [8.817, 8.011, 20.658], [3.859, 7.986, 22.796], [3.568, 7.999, 20.649], [7.857, 0.982, 24.372], [1.136, 0.981, 22.991], [0.023, 9.729, 23.276], [10.249, 6.286, 21.167], [8.964, 4.526, 20.714], [7.953, 4.906, 18.853], [5.27, 2.731, 23.273], [8.539, 4.594, 16.344], [5.003, 2.695, 21.147], [10.237, 2.696, 21.162], [1.134, 4.482, 22.995], [1.461, 6.229, 24.813], [3.904, 6.232, 24.749], [7.669, 9.731, 20.88], [6.709, 9.732, 24.8], [7.702, 6.222, 20.914], [4.942, 7.911, 19.17], [9.106, 4.487, 22.79], [3.857, 4.486, 22.792], [9.149, 6.231, 24.754], [7.459, 0.89, 19.008], [1.136, 7.976, 22.994], [6.212, 9.689, 19.345], [5.27, 9.732, 23.277], [6.257, 6.33, 19.448], [7.736, 2.829, 20.659], [6.386, 7.983, 22.983], [2.429, 8.215, 16.182], [7.076, 7.043, 14.597], [2.456, 9.694, 20.866], [5.782, 9.698, 17.241], [2.496, 6.162, 20.795], [6.764, 3.221, 17.456], [1.197, 5.823, 17.317], [6.445, 5.751, 17.235], [1.97, 4.453, 17.308], [5.865, 7.849, 14.263], [3.059, 4.476, 16.277], [1.06, 3.204, 17.297], [5.26, 4.607, 15.054], [2.515, 4.397, 18.812], [0.371, 7.941, 14.443], [4.572, 7.2, 14.735], [8.033, 9.608, 16.132], [5.891, 9.347, 14.773], [7.475, 4.594, 17.398], [6.6, 10.137, 16.021], [9.296, 1.311, 16.689], [9.151, 7.37, 16.371]]}, "structure_after_r2SCAN": {"cell_angstrom": [10.5, 10.5, 30.0], "elements": "O O O O O Si Si O O O O O O O Si O O Si O O O Si Si Si Si O O Si O O O Si O Si O O O O O O O Si O O O Si O Si O O Si Si O O Si O Si O O Si Si O O O Si O Si O O Si O Si O O O O Hf Hf O Hf Hf O O O O O O O O Hf O O Hf Hf O Hf O Hf Hf O O O Hf O Hf Hf O Hf O Hf O O O O Hf O Hf Hf O Hf O Hf O Hf O O O O O O O O O O O O O O O Hf Hf Hf O O Ba O O O O O O O P P O O Ba O O O O O P P Ba Ba", "tags": "0001000011000001111000010111010011111001001001101011111011010011100111102112122122111112222121222111112112221121221212221112111222121122212121121111111111111111111111", "positions_angstrom": [[8.595, 2.858, 5.187], [7.49, 2.323, 7.497], [4.572, 2.184, 7.782], [4.29, 6.167, 11.992], [8.938, 7.068, 8.438], [7.246, 3.088, 6.088], [4.482, 1.883, 6.192], [7.182, 4.684, 6.371], [7.879, 2.992, 11.674], [4.981, 10.455, 9.25], [0.291, 10.341, 7.852], [3.583, 8.041, 5.735], [9.866, 8.601, 6.145], [5.073, 6.066, 6.299], [10.054, 2.414, 5.789], [9.953, 4.669, 11.53], [1.888, 5.151, 12.043], [4.974, 1.572, 9.213], [3.861, 2.051, 10.288], [5.875, 2.416, 5.508], [7.478, 7.368, 6.337], [3.532, 6.531, 6.339], [8.811, 2.454, 8.419], [4.412, 7.778, 11.787], [6.568, 6.095, 6.874], [8.819, 3.76, 9.327], [2.546, 10.0, 10.354], [4.079, 2.017, 11.892], [2.935, 6.519, 7.86], [3.416, 4.819, 9.903], [10.207, 0.818, 5.451], [3.209, 9.513, 6.323], [3.896, 3.587, 12.342], [0.059, 8.38, 12.883], [0.921, 9.761, 12.494], [3.052, 0.918, 12.514], [9.048, 1.169, 9.328], [2.65, 5.409, 5.525], [6.499, 6.269, 8.495], [6.41, 2.01, 9.824], [4.184, 0.282, 5.947], [2.167, 3.931, 6.066], [1.029, 5.752, 9.631], [8.343, 9.506, 7.964], [10.048, 2.59, 7.399], [7.683, 6.793, 9.512], [5.618, 1.662, 12.271], [9.527, 10.202, 8.861], [7.76, 5.627, 10.648], [0.786, 3.398, 5.363], [3.38, 4.911, 11.524], [2.413, 9.994, 11.976], [9.684, 9.436, 10.246], [4.336, 8.115, 10.188], [0.627, 5.747, 11.228], [2.064, 4.099, 7.701], [3.738, 9.429, 9.412], [3.266, 8.695, 12.494], [1.741, 9.798, 5.727], [8.567, 4.231, 10.84], [8.673, 8.107, 7.169], [3.147, 9.31, 7.925], [0.337, 7.236, 11.719], [5.806, 8.165, 12.527], [8.361, 9.254, 11.212], [3.262, 2.797, 5.662], [2.335, 5.307, 8.772], [7.459, 8.158, 10.379], [7.604, 0.189, 11.435], [6.953, 1.667, 11.328], [8.982, 8.781, 12.616], [0.245, 10.005, 6.261], [3.92, 2.922, 24.47], [2.535, 3.013, 20.591], [5.305, 4.646, 19.048], [1.479, 2.921, 24.531], [8.862, 1.153, 20.365], [2.628, 4.67, 24.105], [9.128, 8.17, 22.517], [1.014, 9.94, 18.939], [0.04, 6.42, 23.007], [9.169, 9.925, 24.467], [5.034, 6.442, 20.856], [2.208, 1.174, 18.864], [0.735, 9.898, 17.009], [5.018, 9.899, 20.797], [4.963, 1.165, 18.914], [9.168, 2.925, 24.469], [6.727, 2.922, 24.524], [2.627, 1.17, 24.104], [6.408, 1.173, 22.706], [10.53, 4.685, 19.136], [7.874, 4.672, 24.098], [3.796, 4.663, 20.411], [1.478, 9.919, 24.53], [0.041, 2.922, 23.001], [9.131, 1.178, 22.513], [1.066, 2.86, 19.215], [3.583, 1.122, 20.401], [7.523, 8.188, 18.761], [2.259, 8.178, 18.731], [10.185, 1.331, 18.831], [2.627, 8.169, 24.107], [10.21, 8.04, 18.872], [1.036, 6.512, 19.211], [5.289, 6.423, 22.997], [6.404, 4.673, 22.707], [7.875, 8.171, 24.099], [6.611, 1.319, 15.362], [6.218, 2.729, 19.117], [3.88, 1.173, 22.519], [10.228, 9.951, 20.726], [6.728, 6.423, 24.522], [3.921, 9.925, 24.476], [8.855, 8.204, 20.391], [3.879, 8.176, 22.52], [3.616, 8.192, 20.374], [7.877, 1.173, 24.096], [1.156, 1.171, 22.715], [0.043, 9.92, 23.0], [10.281, 6.483, 20.891], [9.005, 4.722, 20.445], [8.044, 5.138, 18.567], [5.29, 2.922, 22.998], [8.587, 4.788, 16.065], [5.041, 2.878, 20.863], [10.272, 2.872, 20.882], [1.154, 4.673, 22.719], [1.48, 6.42, 24.537], [3.923, 6.423, 24.473], [7.701, 9.924, 20.6], [6.728, 9.923, 24.525], [7.732, 6.413, 20.642], [4.994, 8.11, 18.887], [9.125, 4.678, 22.514], [3.876, 4.676, 22.517], [9.169, 6.422, 24.478], [7.506, 1.089, 18.739], [1.156, 8.166, 22.718], [6.262, 9.888, 19.072], [5.289, 9.923, 23.001], [6.301, 6.528, 19.178], [7.779, 3.039, 20.365], [6.405, 8.173, 22.708], [2.499, 8.326, 15.998], [7.188, 7.224, 14.422], [2.493, 9.883, 20.583], [5.895, 9.91, 16.957], [2.537, 6.347, 20.54], [6.834, 3.427, 17.199], [1.209, 6.017, 17.062], [6.498, 5.942, 16.972], [2.0, 4.664, 17.045], [5.962, 8.007, 14.123], [3.073, 4.708, 15.995], [1.118, 3.398, 17.03], [5.324, 4.737, 14.895], [2.572, 4.62, 18.53], [0.405, 7.927, 14.344], [4.688, 7.37, 14.643], [8.139, 9.902, 15.827], [6.006, 9.537, 14.501], [7.545, 4.8, 17.137], [6.69, 10.376, 15.737], [9.39, 1.595, 16.392], [9.169, 7.609, 16.298]]}, "run_times": ["melt and quench of 2 cells with the learned potential PET-MAD, 64 runs (166 atoms): 2,567 to 7,205 s each on 4 vCPUs (AMD EPYC, Intel Xeon).", "r²SCAN relaxation, 128 runs (166 atoms): 124 to 1,775 s each on 16 vCPUs (AMD EPYC, Intel Xeon).", "HSE06 single point, 4 runs (166 atoms): 391 to 830 s each on 16 vCPUs (AMD EPYC)."]}